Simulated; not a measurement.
{"formula": "PrAu2Al2", "space_group": "P4/nmm", "property": "relaxed structure and formation energy", "method": {"name": "r²SCAN", "program": "our DFT code", "known_error": "On compounds of trivalent lanthanides with 4f in the core in our tests, it missed measured volumes by 1.5% and five formation enthalpies by 0.1 eV per atom on average. Its competing phases and elements may have used one too. Put on one zero, their energies agreed within 0.13 meV per atom in nine of ten, but about one magnetic run in fifty ended in another state."}, "notes": ["A learned potential took the relaxation's first steps, and DFT finished it. No distortion of lower symmetry was looked for, except any that an order of spins or orbitals brings, so the crystal may be unstable against one.", "The values with spin–orbit coupling rest on a further run, with no atom moved. All the others leave it out. The coupling's change in the states at the Fermi level is from a coarse mesh of k-points, which in our tests left it up to 0.06 per eV per atom off.", "The hull is built from a list of measured and predicted phases of these elements, in the same method. Most of those were relaxed by a learned potential and then loosely by DFT, which in a few left the potential's cell as it was.", "The states at the Fermi level are averaged over about 0.1 eV.", "A label such as Au1 counts that element's sites, in the structure's order.", "The formation energy is relative to double hcp Pr, fcc Au and fcc Al.", "Our list of phases has no other structure of this formula, so none was compared.", "Pr is calculated as trivalent, with its 4f electrons held in the core, so their moment and levels are left out. Its PAW file is pslibrary's, regenerated with an added f projector that was set by agreement with VASP.", "Holding 4f in the core leaves false steps in formation energy from one lanthanide to the next. The energy above the hull mostly cancels these steps. A frozen 4f shell overstates the lanthanides' contraction. In our r²SCAN tests against measured cells, insulators' volumes were typically 2% too large with Pr or Nd and 1 to 2% too small with Dy to Tm, against 0.5% too large with Y, La or Lu.", "Its values with spin–orbit coupling are our DFT code's without it, plus the changes that VASP finds in r²SCAN, since our DFT code can't add it with our PAW files that hold 4f electrons in the core."], "values": {"formation_energy_eV_per_atom": -0.82, "energy_above_hull_meV_per_atom": 0, "band_gap_eV": 0.0, "states_at_fermi_level_per_eV_per_atom": 0.47, "unenhanced_sommerfeld_coefficient_mJ_per_K2_per_mol_of_atoms": 1.1, "density_g_per_cm3": 9.6, "volume_Å3_per_atom": 20.37, "magnetic_order_without_4f_moments": "none", "formation_energy_with_spin_orbit_eV_per_atom": -0.823, "band_gap_with_spin_orbit_eV": 0.0, "states_at_fermi_level_with_spin_orbit_per_eV_per_atom": 0.45, "dimensions_of_bonding": 3, "is_polar": false, "nearest_neighbours_Å": {"Au–Al": 2.51, "Pr–Al": 3.36}, "neighbours": {"Pr": "8 Al (4 at 3.36 and 4 at 3.43 Å) and 8 Au (4 at 3.37 and 4 at 3.42 Å)", "Au1": "4 Al at 2.59 Å, 4 Au at 3.12 Å and 4 Pr at 3.42 Å [distorted cuboctahedron]", "Au2": "5 Al (1 at 2.51 and 4 at 2.59 Å) and 4 Pr at 3.37 Å", "Al1": "4 Au at 2.59 Å, 4 Al at 3.12 Å and 4 Pr at 3.43 Å", "Al2": "5 Au (1 at 2.51 and 4 at 2.59 Å) and 4 Pr at 3.36 Å"}, "lowest_mixture_of_other_formulas": [{"formula": "Pr2Au3Al5", "space_group": "P-4m2", "share_of_atoms": 0.5, "formation_energy_eV_per_atom": -0.767, "structure_is_by_analogy": true}, {"formula": "PrAu3Al2", "space_group": "Pnma", "share_of_atoms": 0.3, "formation_energy_eV_per_atom": -0.737, "structure_is_by_analogy": true}, {"formula": "PrAu2Al", "space_group": "Pnma", "share_of_atoms": 0.2, "formation_energy_eV_per_atom": -0.815, "structure_is_from": "Alexandria"}], "energy_above_that_mixture_meV_per_atom": -52}, "structure": {"origin_choice": 2, "cell": {"a": 4.416, "c": 10.448}, "sites": [["Pr", "2c", 0.25, 0.25, 0.2494], ["Au", "2a", 0.75, 0.25, 0], ["Au", "2c", 0.25, 0.25, 0.6296], ["Al", "2b", 0.75, 0.25, 0.5], ["Al", "2c", 0.25, 0.25, 0.87]], "relaxed_in": "r²SCAN", "before_relaxation": {"source": "a calculated one from the Materials Project", "space_group": "P4/nmm", "origin_choice": 2, "cell": {"a": 4.409, "c": 10.462}, "sites": [["Pr", "2c", 0.25, 0.25, 0.2491], ["Au", "2a", 0.75, 0.25, 0], ["Au", "2c", 0.25, 0.25, 0.6293], ["Al", "2b", 0.75, 0.25, 0.5], ["Al", "2c", 0.25, 0.25, 0.8696]]}}, "notes_on_the_results": {"notes": ["The relaxed crystal is itself among the listed phases, one from the Materials Project, and the Materials Project or the COD lists a sample in its space group.", "No lower state came from starting with parallel or opposed spins."]}, "run_times": {"relaxation_and_ground_state": ["Our DFT code, r²SCAN single point, 8 runs (10 atoms): from 8 s (75 k-points, spin-polarised) to 19 s (192 k-points, spin-polarised, light settings) on 4 vCPUs (AMD EPYC), summing to 94 s.", "Our DFT code, r²SCAN single point, 4 runs (20 atoms, spin-polarised, light settings): from 12 s (98 k-points) to 16 s (96 k-points) on 16 vCPUs (AMD EPYC), summing to 57 s.", "Our DFT code, r²SCAN relaxation, 2 runs (10 atoms): 10 s (432 k-points, 4 steps) and 11 s (196 k-points, 5 steps) on 16 vCPUs (AMD EPYC).", "Our DFT code, r²SCAN single point with band energies (10 atoms, 256 k-points, bands at 121 k-points): 8 s on 16 vCPUs (AMD EPYC)."]}}